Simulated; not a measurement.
{"formula": "C13H8Br3CuN2O", "space_group": "Pc", "property": "band gap", "method": {"name": "HSE06, without phonons or spin–orbit coupling, but for the values that name the coupling", "program": "dft", "known_error": "In our tests on 80 compounds of Cu or Ag, HSE06 missed the measured gap by 0.35 eV on average, and was usually too narrow."}, "notes": ["Coordinates of k are in the reciprocal axes of the conventional cell.", "The remaining notes are on the crystal's structure and ground state.", "r²SCAN binds monovalent Cu in halides too weakly against divalent Cu and the metal, by 0.3 to 0.5 eV for each Cu atom in our tests against measurement. So it makes the real CuCl, CuBr and CuI unstable, and halides with less Cu too stable."], "values": {"band_gap_eV": 2.62, "gap_type": "direct", "valence_top_at": "zone-boundary point k = (0, 0.5, 0)", "conduction_bottom_at": "zone-boundary point k = (0, 0.5, 0)", "least_direct_gap_eV": 2.62, "band_gap_with_spin_orbit_eV": 2.59}, "structure": {"cell": {"a": 3.948, "b": 14.382, "c": 12.097, "beta": 102.14}, "sites": [["N", "2a", 0, 0.0359, 0], ["N", "2a", 0.0917, 0.3309, 0.3016], ["H", "2a", 0.1388, 0.4272, 0.5808], ["H", "2a", 0.4878, 0.3208, -0.0063], ["H", "2a", 0.5716, 0.3432, 0.7252], ["H", "2a", 0.5969, 0.4326, 0.464], ["H", "2a", 0.7632, 0.1588, 0.299], ["H", "2a", 0.8035, 0.4126, 0.9116], ["H", "2a", 0.876, 0.0411, 0.9184], ["H", "2a", 0.9824, 0.0247, 0.5406], ["Cu", "2a", 0.1579, 0.2551, 0.4352], ["C", "2a", 0.14, 0.4565, 0.1943], ["C", "2a", 0.2095, 0.1046, 0.0489], ["C", "2a", 0.2407, 0.4574, 0.6631], ["C", "2a", 0.2583, 0.4165, 0.3001], ["C", "2a", 0.2529, 0.1881, 0.9921], ["C", "2a", 0.401, 0.099, 0.1616], ["C", "2a", 0.4805, 0.4109, 0.7452], ["C", "2a", 0.467, 0.2585, 0.0416], ["C", "2a", 0.4984, 0.4633, 0.3817], ["C", "2a", 0.6084, 0.4502, 0.8517], ["C", "2a", 0.621, 0.1678, 0.2125], ["C", "2a", 0.6584, 0.2493, 0.1527], ["C", "2a", 0.8887, 0.3226, 0.2006], ["O", "2a", 0.9072, 0.3967, 0.1316], ["Br", "2a", 0.0097, 0.2035, 0.8405], ["Br", "2a", 0.3415, 0.01, 0.7432], ["Br", "2a", 0.7243, 0.2088, 0.5345]], "relaxed_in": "r²SCAN+rVV10", "starting_structure": "a measured one from the Crystallography Open Database"}, "ground_state": {"method": "r²SCAN+rVV10", "program": "dft", "energy_above_hull_meV_per_atom": 287, "band_gap_eV": 1.55, "magnetic_order": "none"}, "notes_on_the_results": {"notes": ["The valence bands are as high at Γ, to within 0.01 eV.", "The gap with spin–orbit coupling is HSE06's, less the 0.03 eV that the coupling takes from the gap in r²SCAN on this structure."]}, "run_times": {"this_property": ["HSE06 single point with band energies (56 atoms, 20 k-points, bands at 7 k-points): 1.7 min on 32 vCPUs (AMD EPYC).", "r²SCAN single point, 2 runs (56 atoms): 17 s (16 k-points) and 40 s (64 k-points) on 16 vCPUs (AMD EPYC).", "r²SCAN single point with band energies, 2 runs (56 atoms, 16 k-points): 29 s (bands at 27 k-points) and 64 s (bands at 86 k-points) on 16 vCPUs (AMD EPYC).", "r²SCAN+SOC single point with band energies (56 atoms, 16 k-points, with a search for the band edges over many further k-points): 3.6 min on 16 vCPUs (AMD EPYC).", "Together these used 2.5 vCPU-hours.", "Of these, the runs added for a study of the band edges with spin–orbit coupling (methods run: r²SCAN, r²SCAN+SOC) used 97 vCPU-minutes.", "A calculation may also rest on runs that weren't added for it."]}}